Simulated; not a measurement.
{"film": "amorphous In–Zn oxide (In:Zn = 1:3)", "defect": "an oxygen vacancy", "method": "Plane-wave PAW DFT in VASP 6.6.1, with the potentials In_d, Ga_d_GW, Zn, O and H, at 450 eV, in a periodic amorphous cell of about 72 metal atoms, made self-consistent at the one k-point (¼, ¼, ¼). Each run begins with a rough one in PBEsol, which in a charged cell gives a BRMIX warning, as it starts from neutral atoms. Every run is a single point at a structure that r²SCAN relaxed in our DFT code, in a cell that a learned potential had quenched. A defect's structure is a minimum from a search about one site. It needn't be the lowest there, nor its charge the stable one. The cell has one defect for about 100 O, and a uniform background cancels any charge. Its O are matched to the perfect film's by the least movement, which also names any vacant site, and a distance from the defect is from the nearest of that site and its H. r²SCAN and LAK are meta-GGAs, and HSE06 is a screened hybrid. A hyperfine coupling, as ESR or ENDOR sees it, is between the cell's one unpaired electron and a nucleus, with the atoms at rest, scalar relativity and no spin–orbit coupling. It has an isotropic (Fermi contact) part and a dipolar one, and its principal values include both. The core's polarisation is included for O, and left out for the metals. The nuclear g-factors are 5.586 for ¹H, −0.758 for ¹⁷O, 1.231 for ¹¹⁵In, 1.344 for ⁶⁹Ga and 0.350 for ⁶⁷Zn, from PySCF's table. An atom's spin is that within its own sphere, so the atoms' spins add up to less than one, and H's small sphere holds only about 37% of a neutral H atom's. The spread is the share of the atoms over which the spin lies, by the participation ratio of their spins' sizes. The pattern's standard deviation is that in field of all the ESR lines together, resolved splittings included, from the couplings of all the cell's In, Ga and H, taken as those isotopes, over all directions, at a g of 2 and in a much greater field. It isn't one line's width, and where one nucleus gives most of it, ESR may see separate lines. In, Ga and Zn count as bonded to O within 2.65, 2.35 and 2.5 Å, and to H within 2.45, 2.2 and 2.25, and H to O within 1.3.", "film's_making": "The film is modelled by 7 cubic, periodic and stoichiometric cells of 153 atoms, with no surface and no hydrogen of their own. A learned potential cooled each from a melt, at 30 K/ps from 1,900 to 700 K, at no pressure. Most compositions were cooled more slowly, but those like this one then tend to crystallise. 3 more of this film's cells were dropped for beginning to crystallise. r²SCAN relaxed the cells to zero pressure, though a cube keeps a shear stress of about 1 GPa, and aged them: it put a vacancy (neutral, and +2) or a proton at each O, or a hydride beside each metal atom, relaxed, undid that and relaxed again, and kept any form that was over 0.04 eV lower with no O–O or metal–metal bond. A wider search can still find lower ones. A sputtered or ALD film isn't made so, and its structure may differ.", "known_errors": "Such a form is almost never the stable one, and many sites have none. Of about 2,100, 99% lay over the mean of the two neighbouring charges in HSE06, and a neutral H atom by 1.7 to 3.2 eV. In eight small radicals in r²SCAN, each element's largest principal values were on average within 3% of those of PySCF with all electrons. In another, whose spin lies in a p orbital of O, r²SCAN's isotropic part there was 50% too large, and HSE06's 4%. At a Zn with spin in its d shell, the core's term that is left out can exceed the isotropic coupling. In six defects' cells in r²SCAN, four k-points moved the largest isotropic coupling by at most 3%, though in three the gap closed, so a larger cell, which wasn't tried, might not hold the electron so. LAK's and HSE06's values are at r²SCAN's structure, and would differ at their own. No second code has repeated a film.", "lab_check": "Against the largest principal values at ten nuclei, of interstitial Zn in ZnSe, H in CaF₂, muonium in MgO and the radicals ZnH, GaO and InO, HSE06's median miss was 5%, with eight within 30%, which passes our bars of 15% and three quarters. r²SCAN's was 5%, and LAK's 6%. But the only Ga and In among them, in GaO and InO, were 46 and 68% too small in HSE06, 30 and 44% in r²SCAN, and 10 and 12% in LAK. We found no measured coupling of a vacancy, or in a film.", "series": "Hyperfine couplings: oxygen vacancies in amorphous In–Zn oxide (In:Zn = 1:3)", "cell": {"name": "cell 2, site 130", "atoms_with_no_defect": "In18 Zn54 O81", "side_Å": 12.27, "film's_density_g/cm³": 6.03}, "charge": "+1", "metals_about_the_vacant_site_in_the_perfect_film": "InZn3", "atoms_within_4_Å_of_the_defect_or_described_below,_by_their_numbers_in_this_cell,_xyz_in_Å": "the vacant site: 0.00 0.00 0.00; In 13: 1.73 0.55 -0.66; Zn 26: 0.02 0.27 1.94; Zn 40: -1.95 0.27 -0.77; Zn 19: 0.72 -2.16 -0.33; O 131: -0.20 -1.89 1.45; O 116: 2.06 0.13 1.64; O 80: -2.15 0.43 1.55; O 117: -2.20 -1.69 -0.80; O 88: -0.34 2.45 1.55; O 106: 2.58 -1.39 -0.58; O 102: 0.64 -1.76 -2.34; O 112: -1.28 0.56 -2.65; Zn 41: -1.23 -1.80 -2.59; Zn 69: -2.06 -2.65 1.01; O 101: 2.01 0.73 -2.78; In 14: -0.36 3.67 -0.15; Zn 71: 3.09 -1.64 1.29; O 127: 0.51 3.13 -2.00; O 118: 3.09 2.11 -0.23; O 97: -3.59 1.29 -1.04; Zn 65: -2.14 2.45 2.31; O 74: 0.09 1.08 3.84; In 9: -2.85 -0.63 3.20; In 2: 0.52 -3.28 2.95", "about_this_form": ["In r²SCAN this form's highest filled level lies over the conduction edge or within 0.6 eV of it, so in a larger cell the band may take its electrons."], "electrons": "one more than O²⁻, OH⁻, H⁻ and H₂ need", "spin's_spread": {"r²SCAN": 0.068, "LAK": 0.057, "HSE06": 0.049}, "atom_with_the_most_spin_in_its_sphere": {"r²SCAN": "In 13", "LAK": "In 13", "HSE06": "In 13"}, "nuclei,_which_are_any_H_and_the_atoms_with_the_most_spin_or_contact_density": [{"nucleus": "¹¹⁵In of atom 13", "neighbours": "O at 2.12, 2.12, 2.15 and 2.36 Å; nearest metal Zn at 2.91 Å", "from_the_defect_Å": 1.93, "in_the_perfect_film": "O at 2.05, 2.07, 2.07, 2.17 and 2.40 Å; nearest metal Zn at 3.05 Å", "moved_from_there_Å": 0.48, "spin_in_s,_p_and_d": {"r²SCAN": "0.100 0.071 0.003", "LAK": "0.112 0.083 0.000", "HSE06": "0.122 0.074 0.005"}, "isotropic_coupling_MHz": {"r²SCAN": 3084, "LAK": 3284, "HSE06": 3441}, "principal_values_MHz": {"r²SCAN": [3010, 3013, 3228], "LAK": [3199, 3204, 3447], "HSE06": [3358, 3362, 3603]}}, {"nucleus": "¹⁷O of atom 116", "neighbours_(and_how_many_O_each_metal_has)": "Zn at 1.98 Å (4 O), Zn at 2.06 Å (5 O), Zn at 2.08 Å (4 O), In at 2.36 Å (4 O)", "from_the_defect_Å": 2.64, "in_the_perfect_film": "Zn at 1.99 Å (4 O), Zn at 2.00 Å (4 O), Zn at 2.11 Å (5 O), In at 2.38 Å (6 O)", "moved_from_there_Å": 0.61, "spin_in_s,_p_and_d": {"r²SCAN": "0.007 0.061 0.000", "LAK": "0.007 0.064 0.000", "HSE06": "0.008 0.066 0.000"}, "isotropic_coupling_MHz": {"r²SCAN": -58.9, "LAK": -61.7, "HSE06": -63.0}, "principal_values_MHz": {"r²SCAN": [-47.0, -47.3, -82.5], "LAK": [-50.3, -50.4, -84.3], "HSE06": [-49.7, -49.9, -89.4]}}, {"nucleus": "¹⁷O of atom 101", "neighbours_(and_how_many_O_each_metal_has)": "Zn at 1.97 Å (4 O), Zn at 2.05 Å (4 O), In at 2.15 Å (4 O), In at 2.21 Å (6 O)", "from_the_defect_Å": 3.51, "in_the_perfect_film": "Zn at 1.98 Å (4 O), In at 2.07 Å (5 O), Zn at 2.10 Å (5 O), In at 2.18 Å (6 O)", "moved_from_there_Å": 0.33, "spin_in_s,_p_and_d": {"r²SCAN": "0.003 0.032 0.000", "LAK": "0.003 0.035 0.000", "HSE06": "0.004 0.034 0.000"}, "isotropic_coupling_MHz": {"r²SCAN": -29.5, "LAK": -30.2, "HSE06": -32.5}, "principal_values_MHz": {"r²SCAN": [-23.1, -23.3, -42.1], "LAK": [-23.6, -23.8, -43.3], "HSE06": [-25.5, -25.7, -46.4]}}, {"nucleus": "⁶⁷Zn of atom 40", "neighbours": "O at 1.95, 1.98, 2.01 and 2.34 Å; nearest metal Zn at 2.79 Å", "from_the_defect_Å": 2.11, "in_the_perfect_film": "O at 1.95, 2.00, 2.04, 2.10 and 2.45 Å; nearest metal Zn at 2.85 Å", "moved_from_there_Å": 0.17, "spin_in_s,_p_and_d": {"r²SCAN": "0.009 0.008 0.004", "LAK": "0.008 0.007 0.005", "HSE06": "0.010 0.009 0.003"}, "isotropic_coupling_MHz": {"r²SCAN": 41.3, "LAK": 33.2, "HSE06": 41.7}, "principal_values_MHz": {"r²SCAN": [39.1, 39.6, 45.1], "LAK": [30.7, 31.3, 37.7], "HSE06": [39.4, 39.9, 45.7]}}, {"nucleus": "¹¹⁵In of atom 9", "neighbours": "O at 2.08, 2.08, 2.09 and 2.09 Å; nearest metal Zn at 3.08 Å", "from_the_defect_Å": 4.33, "in_the_perfect_film": "O at 2.04, 2.09, 2.12, 2.20 and 2.46 Å; nearest metal Zn at 2.95 Å", "moved_from_there_Å": 0.31, "spin_in_s,_p_and_d": {"r²SCAN": "0.004 0.001 0.000", "LAK": "0.003 0.001 0.000", "HSE06": "0.004 0.001 0.000"}, "isotropic_coupling_MHz": {"r²SCAN": 130, "LAK": 102, "HSE06": 106}, "principal_values_MHz": {"r²SCAN": [128, 129, 132], "LAK": [100, 101, 104], "HSE06": [104, 104, 108]}}, {"nucleus": "¹¹⁵In of atom 2", "neighbours": "O at 2.13, 2.17, 2.18, 2.19 and 2.24 Å; nearest metal Zn at 3.06 Å", "from_the_defect_Å": 4.44, "in_the_perfect_film": "O at 2.14, 2.17, 2.21, 2.22, 2.25 and 2.40 Å; nearest metal Zn at 3.02 Å", "moved_from_there_Å": 0.2, "spin_in_s,_p_and_d": {"r²SCAN": "0.003 0.001 0.000", "LAK": "0.002 0.001 0.000", "HSE06": "0.003 0.001 0.000"}, "isotropic_coupling_MHz": {"r²SCAN": 76.3, "LAK": 59.4, "HSE06": 69.7}, "principal_values_MHz": {"r²SCAN": [75.1, 75.7, 78.3], "LAK": [58.2, 58.7, 61.5], "HSE06": [68.5, 68.9, 71.9]}}], "ESR_pattern's_standard_deviation_mT": {"whole": {"r²SCAN": 317.1, "LAK": 337.4, "HSE06": 353.6}, "without_the_nucleus_that_adds_most": {"r²SCAN": 18.1, "LAK": 13.5, "HSE06": 14.8}}, "run_times": ["r²SCAN single point with spin, and hyperfine couplings, in VASP (152 atoms): 1,732 s on 16 vCPUs (Intel Xeon).", "LAK single point with spin, and hyperfine couplings, in VASP (152 atoms): 1,794 s on 16 vCPUs (AMD EPYC).", "HSE06 single point with spin, and hyperfine couplings, in VASP (152 atoms): 2,723 s on 32 vCPUs (AMD EPYC)."]}